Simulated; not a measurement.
{"formula": "Y2Pt4AlSn3", "space_group": "P-4m2", "property": "optical response and colour of a metal", "method": {"name": "r²SCAN", "program": "dft", "known_error": "In our tests on 21 metals, its reflectance near 633 nm missed the measured one by 4 percentage points in the median, but by 19 to 28 in copper, TiN and AuAl₂, and in an earlier test by 38 in VN."}, "notes": ["The spectrum is that of independent particles, without local fields or spin–orbit coupling. The free electrons' damping isn't calculated, but taken as 0.1 eV. The transitions between bands are smeared by 0.1 eV, and their lifetimes, which would smooth peaks and dips, are left out.", "A reflectance is a flat surface's at normal incidence, and the colour is that of its mirror reflection in daylight. They and ε are means over polarisations. The film is free-standing and has that mean ε, and the sunlight is AM1.5G. The sphere is far smaller than the wavelength, and a value for a range is a mean over photon energy.", "The lowest plasmon is taken as the first energy at which ε₁ rises through zero with an ε₂ under 2, or under 5 if that zero is sharp. The strongest peak of energy loss can lie far higher. Over 8 eV ε₁ often grazes zero, so the plasmon can be many eV wide, and another zero could have counted. Its energy hasn't been tested against measurement."], "structure": {"cell": {"a": 4.371, "c": 10.916}, "sites": [["Y", "2g", 0, 0.5, 0.2519], ["Pt", "1a", 0, 0, 0], ["Pt", "1b", 0.5, 0.5, 0], ["Pt", "2g", 0, 0.5, 0.6292], ["Al", "1c", 0.5, 0.5, 0.5], ["Sn", "1d", 0, 0, 0.5], ["Sn", "2g", 0, 0.5, 0.8639]], "relaxed_in": "r²SCAN", "starting_structure": "a guess, made by putting other elements into a known structure and scaling its cell"}, "values": {"unscreened_plasma_energy_of_free_electrons_eV": 4.74, "least_unscreened_plasma_energy_over_polarisations_eV": 3.81, "polarisation_of_plasmon_and_onset": "across c", "lowest_plasmon_eV": 14.37, "interband_onset_eV": null, "reflectance_percent": {"450 nm": 40, "550 nm": 38, "633 nm": 48, "650 nm": 50}, "permittivity_at_633_nm": {"ε1": -2.6, "ε2": 9.3}, "interband_ε2": {"0.5 eV": 60, "0.75 eV": 33, "1 eV": 28, "1.25 eV": 19, "1.5 eV": 15, "2 eV": 8.8, "3 eV": 10, "5 eV": 7.2}, "plasmonic_quality_−ε1/ε2_at_633_nm": 0.28, "colour_CIELAB": {"L*": 70, "a*": 6, "b*": 1, "C*": 6}, "sunlight_absorbed_by_an_opaque_piece_percent": 42, "daylight_through_a_10_nm_film_percent": 43, "width_of_hyperbolic_range_eV": 0.0, "absorption_of_a_small_sphere_in_water_um2_per_um3": {"400 to 700 nm": 21, "700 to 1350 nm": 7.6}, "mean_interband_ε2_from_800_to_2500_nm": 28}, "ground_state": {"method": "r²SCAN", "program": "dft", "energy_above_hull_meV_per_atom": 139, "magnetic_order": "none"}, "notes_on_the_results": {"notes": ["The free electrons' plasma energy is 4.74 eV (5.1 across c and 3.8 along c). The plasmon is given for light polarised across c, where the crystal conducts best. That polarisation's ε₁ first rises through zero at 2.00 eV, but with an ε₂ of 9.3 that is too damped to count as a plasmon. The lowest zero that is sharp, or has little loss, is the plasmon at 14.37 eV.", "Up to 8 eV, the mean ε₂ of the transitions between bands has a local peak of 12 at 3.8 eV. For light polarised across c, the ε₂ of the transitions between bands is already over 1 at 0.3 eV, the lowest energy that is looked at, so no onset is given. A clear window, in which it stays under 1 just above the plasmon, is looked for only where the plasmon lies under 5 eV.", "At 633 nm, by axis, ε is −0.34 + 9.4i across c and −7.0 + 9.1i along c. Depending on the polarisation, it reflects 42% across c and 61% along c, a contrast of 19 points.", "Between 0.5 and 5 eV, a small sphere of it in water absorbs with its most prominent peak at 2.12 eV, where its cross-section for each volume is 23 μm² per μm³ and ε is −3.7 + 7.8i for the polarisation that absorbs most. By 5 eV that cross-section has risen further, to 64. The sphere's plasmon needs ε₁ near −3.5 and a small ε₂.", "From 2.01 eV to 2.34 eV, ε₁ is negative for one polarisation and positive for another, and that is the widest of several such stretches. But to count as hyperbolic it has to be larger in size than ε₂ in both, and no such range is 0.05 eV wide. Within that stretch it comes nearest at 2.18 eV, where ε is 2.8 + 8.6i across c and −2.5 + 7.7i along c."]}, "run_times": {"this_property": ["r²SCAN single point with independent-particle optics (10 atoms, 294 k-points, 147-point k-mesh for the optics, 163 bands, k·p interpolation between the k-points): 89 s on 4 vCPUs (AMD EPYC)."]}}